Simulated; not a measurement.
{"formula": "GaTaO4", "space_group": "P2/c", "property": "point defect", "of": {"defect": "interstitial O"}, "method": {"name": "r²SCAN supercell at one k-point, searched from several starting structures in PBEsol, relaxed in VASP, given its energies by single points in our DFT code, corrected for its size, and set against HSE06's band edges, with VASP's changes of energy in a larger supercell of 192 atoms", "program": "VASP 6.6.1 for the supercells' structures, with our DFT code for their energies, our DFT code for the band edges and the permittivity, and pydefect 0.10.1 for the correction", "known_error": "This sort of defect wasn't checked systematically, but donors' levels deeper than 0.1 eV were 0.4 eV from measured ones on average, and anion vacancies' 0.6 eV; formation energies were 0.5 eV off for Schottky and Frenkel pairs, nearly all in halides, and a like calculation of neutral oxygen vacancies was 0.8 eV off; those tests had no larger supercell. All those tests but the oxygen vacancies' had VASP's energies for the supercells, and not our DFT code's. The cells weren't relaxed again in our DFT code, which would usually change the energies only slightly. A capture's relaxation and emission peak are more sensitive to that."}, "notes": ["Charges from +2 to −2 were calculated, in a supercell of 96 atoms whose images lie 10.7 Å apart. There, at one mean-value k-point, away from Γ, VASP relaxed 32 defect structures with PBEsol, and then, with r²SCAN, the best at each charge that the defect held. A relaxation stops, often at its first step in the second functional, once it is predicted to gain under 4 meV more in the first or 8 meV in the second, and that gain is counted. One that runs out of steps may have up to 50 meV left. The size correction (after Kumagai and Oba) uses a static permittivity of 19 to 26 by axis.", "The remaining notes are on the crystal's structure and ground state.", "In a wide-gap oxide of Ti, V, Nb, Ta, Mo or W, the gap in r²SCAN is typically 0 to 15% below the measured edge of absorption, by our tests."], "caution": "Some of these results are doubtful; see the notes after them.", "values": {"host_band_gap_eV": 5.14, "stable_charges": [2, 1, 0, -2], "transition_levels": [{"charges": "+2/+1", "above_valence_band_eV": 0.93, "below_conduction_band_eV": 4.21}, {"charges": "+1/0", "above_valence_band_eV": 1.14, "below_conduction_band_eV": 4.0}, {"charges": "0/-2", "above_valence_band_eV": 3.0, "below_conduction_band_eV": 2.14}], "formation_energy_with_fermi_level_at_valence_band_top_eV": {"+2": 1.26, "+1": 2.19, "0": 3.33, "-1": 6.59, "-2": 9.33}, "formation_energy_with_fermi_level_in_mid_gap_eV": 3.33, "growth_for_these_energies": {"favours_the_defect": "most", "chemical_potentials_from_elements_at_0_K_eV": {"O": -1.1}, "in_equilibrium_with": ["O₂ gas at 1000 K and 1 bar"]}, "opposite_growth": {"chemical_potentials_from_elements_at_0_K_eV": {"O": -3.54}, "in_equilibrium_with": ["elemental Ga", "solid Ta₂O₅ (structure by analogy)"], "adds_to_formation_energy_eV": 2.44}, "unpaired_electrons": {"+2": 0, "+1": 1, "0": 0, "-2": 0}, "capture_of_a_carrier": {"charge_before": -2, "captures": "hole", "zero_phonon_line_eV": 2.74, "relaxation_energy_eV": 1.23, "mean_phonon_energy_meV": null, "huang_rhys_factor": null, "classical_barrier_to_nonradiative_capture_eV": null, "emission_peak_if_radiative_eV": 1.52, "emission_width_at_300_K_eV": 0.64}}, "structure": {"cell": {"a": 4.595, "b": 5.574, "c": 4.966, "beta": 90.53}, "sites": [["Ga", "2e", 0, 0.1617, 0.25], ["Ta", "2f", 0.5, 0.6797, 0.25], ["O", "4g", 0.229, 0.1139, 0.9206], ["O", "4g", 0.2718, 0.386, 0.4194]], "relaxed_in": "r²SCAN", "starting_structure": "a calculated one from the Materials Cloud three-dimensional crystals database, as copied in the data set Massive Atomic Diversity"}, "ground_state": {"method": "r²SCAN", "program": "our DFT code", "energy_above_hull_meV_per_atom": 0, "magnetic_order": "none"}, "notes_on_the_results": {"notes": ["Aligned by the mean electrostatic potential, HSE06's valence-band top lies 0.75 eV below r²SCAN's, and its conduction-band bottom 0.32 eV above r²SCAN's, whose gap is 4.07 eV with the supercell's settings. These values leave out spin–orbit coupling, which hardly changes the ground state's gap. Unless it is said below, a deep level stays put while those edges move, so its depth changes by that edge's shift.", "The formation energies and levels are from single points in our DFT code with r²SCAN, at the same k-point, on the structures that VASP relaxed: the perfect cell's and the defect's at charges of +2, +1, 0, −1 and −2. The elements' energies are our DFT code's too, as the chemical potentials are. The structures, the spins, the orbitals that decide which states count, the changes in the larger supercell and the relaxation that follows a capture are VASP's. So are r²SCAN's own gap and band edges above, and the energy by which the perfect crystal traps a carrier, which therefore compares only roughly with the energies here.", "With r²SCAN, VASP also relaxed the states that are stable or nearly so in a larger supercell, of 192 atoms whose images lie 13.5 Å apart, and corrected them likewise. That changed their energies by −0.02 eV at +2, −0.02 eV at +1, −0.08 eV at 0, −0.05 eV at −1 and +0.07 eV at −2. The results include those changes, while the structures, the relaxation that follows a capture and any other state's energy are the first cell's. Counting from the valence-band top, the first cell alone gave (+2/+1) at 0.93 eV; (+1/0) at 1.19 eV; (0/−2) at 2.93 eV.", "The level (0/−2) takes more than one electron at once (negative U), and there the charge −1 lies 0.26 eV higher.", "At a charge of −2, it has 1 Ga at 2.02 Å, 2 Ta at 2.10 Å and 4 O at 2.26 to 2.42 Å, and 2 O atoms have moved 0.8 Å away from it. At a charge of 0, it has 1 O at 1.60 Å. At a charge of +1, with one unpaired electron and 57% of the atoms' spin on two O, it has 1 O at 1.44 Å. At a charge of +2, it has 2 O at 1.44 to 1.53 Å.", "From its element at 0 K, whatever else that would form, it costs 1.10 eV less.", "At a charge of −2 the defect can capture a hole from the valence-band top, which frees 2.74 eV. The atoms then move, and give 1.23 eV to phonons, so the emission peaks at 1.52 eV. Of that relaxation, 0.27 eV is the correction for the cell's size, mostly for the ions' polarisation beyond it. The motion and its forces are only those within the cell. By the forces that set off that motion, the phonons' mean energy is 36 meV, and so the Huang–Rhys factor is 34. That makes the band 0.50 eV wide at half its height in the cold, and 0.64 eV at 300 K. The two states' parabolas cross 0.47 eV up, which is the classical barrier to capture without light. Any error in HSE06's gap passes into these energies. This capture is at the level (−1/−2), 2.74 eV above the valence-band top and 2.40 eV below the conduction-band bottom. That isn't among the levels above, since the state at a charge of −1 misses being stable by 0.26 eV where it comes nearest. In that state, with one unpaired electron and 89% of the atoms' spin on three O, it has 2 Ta at 2.03 Å and 2 O at 2.05 Å. The atoms' path between the two charges isn't known, so the phonons' energy, the Huang–Rhys factor and the barrier can't be trusted. The hole is taken from its band's edge, though by this method it first traps itself in this crystal, by 0.68 eV, which would lower the zero-phonon line by as much. In our tests in GaN, this method's emission peaks were 0.15 to 0.9 eV too low.", "O₂ is taken as no richer than at 1000 K and 1 bar, and all else is at 0 K. With the Fermi level less than 0.48 eV below the conduction-band bottom its energy is below zero, so it would form until it had pushed the Fermi level back.", "The charge +1 is stable by only 0.10 eV, which is within this method's error, so it may not be stable at all. Each charge's spin was chosen at a k-point that splits degenerate levels, and in PBEsol unless another came close there, so a higher one may be the true one. Only its likeliest places were calculated, so a lower one may have been missed. Only the nearest neighbours are listed, so longer bonds may be left out. In such a compound of Ta, HSE06's gap may be too wide as well as too narrow, and the levels' depths err with it. The edges' error also passes into the formation energies of charged states, and of those with a shallow or localised carrier."]}, "run_times": {"this_property": ["Our DFT code, r²SCAN single point (12 atoms, 72 k-points): 7 s on 4 vCPUs (Intel Xeon 6975P-C).", "Our DFT code, HSE06 single point with band energies (12 atoms, 48 k-points, bands at 11 k-points): 92 s on 16 vCPUs (AMD EPYC).", "Our DFT code, r²SCAN single point with band energies (12 atoms, 160 k-points, bands at 4 k-points): 10 s on 4 vCPUs (AMD EPYC).", "Our DFT code, r²SCAN DFPT Γ-point phonons, permittivity and Born charges with their ground state (12 atoms, 72 k-points, further k-points of its own for the field's response): 22 s on 16 vCPUs (AMD EPYC).", "pydefect, finite-size charge corrections, 34 runs: 2 to 4 s each on 4 vCPUs, summing to 86 s.", "Our DFT code, r²SCAN single point, 6 runs (1 k-point): from 31 s (97 atoms, charged cell) to 79 s (96 atoms) on 4 vCPUs (Intel Xeon), summing to 5.3 min.", "Its runs, timed or not, include those on the perfect crystal, and any on an element, but not those behind its hull of competing phases."]}}